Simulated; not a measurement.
{"formula": "Ta2CrRh", "space_group": "P4/mmm", "property": "electric field gradients and quadrupole couplings", "method": {"name": "r²SCAN", "program": "dft", "known_error": "In our tests on 74 crystals, 83 quadrupole couplings of various elements lay typically 10% from the measured ones, and within 25% four times in five, though small ones can be far off."}, "notes": ["The gradients are for atoms at rest. Vzz is the tensor's principal value of largest size. A coupling is the size of eQVzz/h, for the isotope's tabulated quadrupole moment Q (Stone, IAEA, INDC(NDS)-0833, 2021).", "Spin–orbit coupling is left out, which can move the gradients at and beside Ta. In our tests it moved some heavy elements' by next to nothing, and Bi's in Bi₂Se₃ by over half.", "The remaining notes are on the crystal's structure and ground state.", "r²SCAN puts the magnetic metals Cr, Fe and Co too low in energy beside many of their compounds, so one that has been made can seem unstable, most of all where that element is among its competing phases."], "caution": "Some of these results are doubtful; see the notes after them.", "structure": {"cell": {"a": 3.116, "c": 6.266}, "sites": [["Ta", "2g", 0, 0, 0.2354], ["Cr", "1c", 0.5, 0.5, 0], ["Rh", "1d", 0.5, 0.5, 0.5]], "relaxed_in": "r²SCAN", "starting_structure": "a calculated one from the Alexandria database"}, "values": {"sites": {"Ta": {"Vzz_1e21_V_per_m2": 1.56, "asymmetry": 0.0, "isotope": "181Ta", "quadrupole_coupling_size_MHz": 119, "highest_NQR_line_MHz": 25.6}, "Cr": {"Vzz_1e21_V_per_m2": 2.53, "asymmetry": 0.0, "Vzz_axis": "along c", "isotope": "53Cr", "quadrupole_coupling_size_MHz": 9.19, "highest_NQR_line_MHz": 4.6}, "Rh": {"Vzz_1e21_V_per_m2": -7.48, "asymmetry": 0.0}}}, "ground_state": {"method": "r²SCAN", "program": "dft", "energy_above_hull_meV_per_atom": 66, "magnetic_order": "none"}, "notes_on_the_results": {"notes": ["By Löwdin's projections, Cr's d orbitals hold 5.34 electrons, and dxy + dx²−y² − (dxz + dyz)/2 − dz² is −0.05, with z along the axis of Vzz. These counts move charge from anions to cations, so they compare only between sites with like neighbours, and to about 0.03 electron. A positive imbalance makes Vzz more positive, but uneven p orbitals, which aren't counted, often outweigh it.", "At Ta and Rh, a coarser mesh of k-points may change the gradient by up to a quarter, or by 0.04 × 10²¹ V/m² where it is small."]}, "run_times": {"this_property": ["r²SCAN single point with electric field gradients (4 atoms, 16,250 k-points): 15 s on 16 vCPUs (AMD EPYC).", "r²SCAN single point with electric field gradients (4 atoms, 6,084 k-points): 30 s on 4 vCPUs (AMD EPYC).", "r²SCAN single point (4 atoms, 3,388 k-points): 21 s on 4 vCPUs (AMD EPYC).", "Together these used 7.4 vCPU-minutes."]}}